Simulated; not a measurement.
{"formula": "La4YAg5", "space_group": "P4/mmm", "property": "Bader charges", "method": {"name": "r²SCAN, with Bader's analysis of the density", "program": "our DFT code", "known_error": "In our tests on over 100 crystals, our DFT code's and VASP's mean charges of an element differed by 0.01 e in the median, and by about 0.3 e at most, in perchlorates, where our DFT code's match a calculation with all the electrons."}, "notes": ["Sites are numbered by element in the order of the structure's list, and are given only where an element's atoms differ by 0.05 e or more.", "A Bader charge is not an oxidation state: in a salt it's usually smaller, and in an alloy it also counts how the atoms share the space.", "Our own script averages the atoms' charges, and gives any maximum of the density on a bond between two like atoms of a non-metal or metalloid to those atoms.", "Electrons between the atoms, as in an electride, count as an atom's unless the density has a maximum there."], "structure": {"cell": {"a": 3.77, "c": 18.966}, "sites": [["La", "2g", 0, 0, 0.1942], ["La", "2g", 0, 0, 0.3982], ["Y", "1a", 0, 0, 0], ["Ag", "1d", 0.5, 0.5, 0.5], ["Ag", "2h", 0.5, 0.5, 0.0867], ["Ag", "2h", 0.5, 0.5, 0.2963]], "relaxed_in": "r²SCAN", "starting_structure": "a calculated one from the Alexandria database"}, "values": {"mean_charges_e": {"La": 1.31, "Y": 1.6, "Ag": -1.37}, "charges_of_unlike_sites_e": {"Ag1": -1.32, "Ag2": -1.43, "Ag3": -1.32}, "mean_basin_volumes_Å3": {"La": 24.9, "Y": 17.4, "Ag": 30.5}}, "ground_state": {"method": "r²SCAN", "program": "our DFT code", "energy_above_hull_meV_per_atom": 12, "magnetic_order": "none"}, "run_times": {"this_property": ["Our DFT code, r²SCAN single point with Bader charges (10 atoms, 507 k-points): 57 s on 4 vCPUs (AMD EPYC)."]}}